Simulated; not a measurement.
{"formula": "Nb6Ni16Si7", "space_group": "Fm-3m", "property": "Bader charges", "method": {"name": "r²SCAN, with Bader's analysis of the density", "program": "our DFT code", "known_error": "In our tests on over 100 crystals, our DFT code's and VASP's mean charges of an element differed by 0.01 e in the median, and by about 0.3 e at most, in perchlorates, where our DFT code's match a calculation with all the electrons."}, "notes": ["Sites are numbered by element in the order of the structure's list, and are given only where an element's atoms differ by 0.05 e or more.", "A Bader charge is not an oxidation state: in a salt it's usually smaller, and in an alloy it also counts how the atoms share the space.", "Our own script averages the atoms' charges, and gives any maximum of the density on a bond between two like atoms of a non-metal or metalloid to those atoms.", "Electrons between the atoms, as in an electride, count as an atom's unless the density has a maximum there."], "values": {"mean_charges_e": {"Nb": 1.21, "Ni": -0.56, "Si": 0.24}, "charges_of_unlike_sites_e": {"Ni1": -0.41, "Ni2": -0.71, "Si1": 0.71, "Si2": 0.16}, "mean_basin_volumes_Å3": {"Nb": 14.1, "Ni": 11.6, "Si": 11.1}}, "structure": {"cell": {"a": 11.171}, "sites": [["Nb", "24e", 0.2953, 0, 0], ["Ni", "32f", 0.1167, 0.1167, 0.1167], ["Ni", "32f", 0.3317, 0.3317, 0.3317], ["Si", "4a", 0, 0, 0], ["Si", "24d", 0, 0.25, 0.25]], "relaxed_in": "r²SCAN", "starting_structure": "a calculated one from the Materials Project"}, "ground_state": {"method": "r²SCAN", "program": "our DFT code", "energy_above_hull_meV_per_atom": 0, "magnetic_order": "none"}, "run_times": {"this_property": ["Our DFT code, r²SCAN single point with Bader charges (29 atoms, 7×7×7 k-mesh): 38 s on 16 vCPUs (AMD EPYC)."]}}